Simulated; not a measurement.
{"formula": "MgNi2Ga2", "space_group": "P4/mbm", "property": "electric field gradients and quadrupole couplings", "method": {"name": "r²SCAN", "program": "our DFT code", "known_error": "In our tests on 74 crystals, 83 quadrupole couplings of various elements lay typically 10% from the measured ones, and within 25% four times in five, though small ones can be far off."}, "notes": ["The gradients are for atoms at rest. Vzz is the tensor's principal value of largest size. A coupling is the size of eQVzz/h, for the isotope's tabulated quadrupole moment Q (Stone, IAEA, INDC(NDS)-0833, 2021).", "The gradient at Ni is less sure than the known error says. In our repeats of gradients over 0.3 × 10²¹ V/m² that passed our other checks, our DFT code's and VASP's sizes differed by over a quarter at 17 of 48 sites of Ni and 12 of 44 of Ir, against 4% of all others."], "caution": "Some of these results are doubtful; see the notes after them.", "structure": {"cell": {"a": 6.965, "c": 2.775}, "sites": [["Mg", "2a", 0, 0, 0], ["Ni", "4h", 0.1653, 0.6653, 0.5], ["Ga", "4g", 0.3674, 0.8674, 0]], "relaxed_in": "r²SCAN", "starting_structure": "a calculated one from the Alexandria database"}, "values": {"sites": {"Mg": {"Vzz_1e21_V_per_m2": 0.56, "asymmetry": 0.0, "isotope": "25Mg", "quadrupole_coupling_size_MHz": 2.72, "highest_NQR_line_MHz": 0.815}, "Ni": {"Vzz_1e21_V_per_m2": -2.81, "asymmetry": 0.6, "isotope": "61Ni", "quadrupole_coupling_size_MHz": 11.0, "highest_NQR_line_MHz": 5.83}, "Ga": {"Vzz_1e21_V_per_m2": -3.13, "asymmetry": 0.23, "Vzz_axis": "at right angles to c (towards a neighbouring Ga)", "isotope": "69Ga", "quadrupole_coupling_size_MHz": 13.0, "highest_NQR_line_MHz": 6.54}}}, "ground_state": {"method": "r²SCAN", "program": "our DFT code", "energy_above_hull_meV_per_atom": 70, "magnetic_order": "none"}, "notes_on_the_results": {"notes": ["By Löwdin's projections, Ga's p orbital along the axis of Vzz holds 0.91 electrons, and the two across it 0.93 each on average. These counts move charge from anions to cations, so they compare only between sites with like neighbours, and to about 0.03 electron. In our tests an imbalance of under 0.2 electron followed the gradient poorly.", "At Mg and Ni, a coarser mesh of k-points may change the gradient by up to a quarter, or by 0.04 × 10²¹ V/m² where it is small."]}, "run_times": {"this_property": ["Our DFT code, r²SCAN single point with electric field gradients (10 atoms, 2,916 k-points): 25 s on 16 vCPUs (Intel Xeon).", "Our DFT code, r²SCAN single point with electric field gradients (10 atoms, 1,372 k-points): 35 s on 4 vCPUs (Intel Xeon).", "Our DFT code, r²SCAN single point (10 atoms, 600 k-points): 53 s on 4 vCPUs (Intel Xeon).", "Together these used 13 vCPU-minutes."]}}